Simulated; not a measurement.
{"formula": "Y2Si2O7", "space_group": "P2_1/c", "property": "point defect", "of": {"defect": "Zr on Y's site"}, "method": {"name": "HSE06 supercell at one k-point, with the atoms held where r²SCAN left them after a search in PBEsol, and corrected for its size", "program": "VASP 6.6.1, with our DFT code for the band gap and the permittivities, and pydefect 0.10.1 for the correction", "known_error": "Twenty donors' levels were 0.13 eV from measured ones on average, but the eight deeper than 0.1 eV were 0.3 off and the worst 1.2."}, "notes": ["Charges from +1 to −1 were calculated, in a supercell of 88 atoms whose images lie 10.4 Å apart. There, at one mean-value k-point, away from Γ, VASP relaxed ten defect structures with PBEsol, and then, with r²SCAN, the best at each charge that the defect held. A relaxation stops, often at its first step in the second functional, once it is predicted to gain under 4 meV more in the first or 8 meV in the second, and that gain is counted. One that runs out of steps may have up to 50 meV left. The size correction (after Kumagai and Oba) uses a static permittivity of 8.5 to 10.3 by axis.", "Where Zr has a partly filled d or f shell, its levels are less sure, since its structures and spins are r²SCAN's, and a hybrid too can misplace such a shell.", "Each charge's spin was chosen in PBEsol, at a k-point that splits degenerate levels, so a higher one may be the true one. Only the nearest neighbours are listed, so longer bonds may be left out.", "The remaining notes are on the crystal's structure and ground state.", "The gap in r²SCAN is typically 20 to 30% too narrow, by our tests."], "caution": "Some of these results are doubtful; see the notes after them.", "structure": {"cell": {"a": 4.701, "b": 10.852, "c": 5.595, "beta": 96.09}, "sites": [["Y", "4e", 0.388, 0.1507, 0.5927], ["Si", "4e", 0.1405, 0.6118, 0.3566], ["O", "2a", 0, 0, 0], ["O", "4e", 0.1178, 0.2019, 0.2512], ["O", "4e", 0.2946, 0.5513, 0.135], ["O", "4e", 0.3771, 0.6823, 0.5399]], "relaxed_in": "r²SCAN", "starting_structure": "a calculated one from the Materials Project"}, "values": {"host_band_gap_eV": 6.73, "stable_charges": [1, 0, -1], "transition_levels": [{"charges": "+1/0", "above_valence_band_eV": 5.23, "below_conduction_band_eV": 1.5}, {"charges": "0/-1", "above_valence_band_eV": 6.55, "below_conduction_band_eV": 0.18}]}, "ground_state": {"method": "r²SCAN", "program": "our DFT code", "energy_above_hull_meV_per_atom": 0, "magnetic_order": "none"}, "notes_on_the_results": {"notes": ["VASP then ran HSE06 on three of the defect's structures and on the perfect cell, with the atoms held. Those are the states that were stable in r²SCAN or might become so, and the hybrid hasn't tested any other charge. The valence-band top is the perfect cell's highest level, moved by r²SCAN's step from its k-point to the true top, and the gap of 6.7 eV is HSE06's by our DFT code.", "As the Fermi level rises through the gap, the defect's charge goes from +1 to 0, then −1. (+1/0) lies 5.23 eV above the valence-band top and 1.50 eV below the conduction-band bottom. (0/−1) lies 6.55 eV above the valence-band top and 0.18 eV below the conduction-band bottom.", "Counting from the valence-band top, the study from r²SCAN's energies, in the same gap, has (+1/0) at 5.31 eV; (0/−1) at 6.48 eV.", "At a charge of +1, it has 6 O at 2.10 to 2.17 Å, where Y had 6 O at 2.25 to 2.33 Å. At a charge of 0, with one unpaired electron and 94% of the atoms' spin on one Zr, it has 6 O at 2.17 to 2.24 Å, where Y had 6 O at 2.25 to 2.33 Å. At a charge of −1, with two unpaired electrons and 89% of the atoms' spin on one Zr, it has 6 O at 2.26 to 2.34 Å, where Y had 6 O at 2.25 to 2.33 Å.", "HSE06 often makes so wide a gap too narrow, by a few tenths of an eV or, in the widest, by over 2 eV, so levels may lie further from one edge or both than is given, and one just inside the true gap may be missed.", "Another form of this crystal is 1 meV per atom lower, so this one may be unstable to a distortion that this supercell can't hold."]}, "run_times": {"this_property": ["Our DFT code, r²SCAN single point (22 atoms, 40 k-points): 12 s on 4 vCPUs (Intel Xeon 6975P-C).", "Our DFT code, HSE06 single point with band energies (22 atoms, 20 k-points, bands at 3 k-points): 71 s on 16 vCPUs (AMD EPYC).", "Our DFT code, r²SCAN single point with band energies (22 atoms, 72 k-points, bands at 4 k-points): 15 s on 4 vCPUs (AMD EPYC).", "Our DFT code, r²SCAN DFPT Γ-point phonons, permittivity and Born charges with their ground state (22 atoms, 40 k-points, further k-points of its own for the field's response): 2.4 min on 4 vCPUs (Intel Xeon 6975P-C).", "pydefect, finite-size charge corrections, 11 runs: 2 to 4 s each on 4 vCPUs (AMD EPYC), summing to 28 s.", "Its runs, timed or not, include those on the perfect crystal, and the semilocal search for the defect's structures."]}}